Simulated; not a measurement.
{"formula": "CrRu6Ga5", "space_group": "Cmmm", "property": "magnetic ordering temperature, exchange couplings and magnons", "method": {"name": "r²SCAN linear response, with a classical Monte Carlo", "program": "The DFT code and UppASD 6.0.2"}, "notes": ["The spins are turned slightly, with all the electrons free to relax, and the energy is mapped on E = −Σ J e·e over pairs of unit vectors, so a positive J favours parallel spins.", "The Curie–Weiss temperature is much rougher than an ordering temperature, and can have the wrong sign where couplings compete.", "A coupling's neighbours are the number of such pairs that an atom of its first site has, on average.", "An element's sites are numbered as they come in the structure.", "The remaining notes are on the crystal's structure and ground state.", "r²SCAN can give a metal moments that are too large, or that the real one lacks, and can choose the wrong order."], "caution": "Some of these results are doubtful; see the notes after them.", "values": {"curie_temperature_K": 95, "mean_field_temperature_K": 116, "curie_weiss_temperature_K": 116, "model_keeps_the_order": true, "magnon_bandwidth_meV": 40, "mean_spins_by_hirshfeld_partitioning_μB": {"Cr": 2.48}, "chief_couplings": [{"pair": "Cr–Cr", "distance_Å": 4.24, "neighbours": 2, "J_meV": 0.25}, {"pair": "Cr–Cr", "distance_Å": 6.0, "neighbours": 2, "J_meV": 6.25}, {"pair": "Cr–Cr", "distance_Å": 6.69, "neighbours": 4, "J_meV": 1.0}, {"pair": "Cr–Cr", "distance_Å": 7.35, "neighbours": 4, "J_meV": 1.07}, {"pair": "Cr–Cr", "distance_Å": 8.48, "neighbours": 2, "J_meV": 0.31}, {"pair": "Cr–Cr", "distance_Å": 8.99, "neighbours": 4, "J_meV": 0.89}, {"pair": "Cr–Cr", "distance_Å": 8.99, "neighbours": 8, "J_meV": 0.52}]}, "structure": {"cell": {"a": 4.24, "b": 12.698, "c": 6.004}, "sites": [["Cr", "2a", 0, 0, 0], ["Ru", "4l", 0, 0.5, 0.2548], ["Ru", "8n", 0, 0.1685, 0.2496], ["Ga", "2d", 0, 0, 0.5], ["Ga", "4i", 0, 0.3384, 0], ["Ga", "4j", 0, 0.3345, 0.5]], "relaxed_in": "r²SCAN", "starting_structure": "a calculated one from the Alexandria database"}, "ground_state": {"method": "r²SCAN", "program": "dft", "energy_above_hull_meV_per_atom": 0, "magnetic_order": "ferromagnetic"}, "notes_on_the_results": {"notes": ["In this calculation it is a metal. The moments on Ru1 (0.21 μB) and Ru2 (0.24 μB) count as induced, and not as spins. Induced moments are by Hirshfeld's partitioning. The spins of Cr are given the atoms' own moments, by Hirshfeld's partitioning, since the DFT code's figure for the moment that turns with each is much smaller, or of the other sign. The magnons depend on that choice, and are rough.", "All of one atom's couplings add up to: Cr +30.1 meV. The model fades them out between 12 and 24 Å, and each sum is of the faded ones, though the chief couplings are given whole.", "In the model this order is stable against every small turn, so no spiral, canting or other order lies lower.", "The magnons are from linear spin-wave theory without anisotropy, and the stiffness D of ħω = Dq² is 441 meV Å², the geometric mean of three principal values that run from 270 to 670. That is an exchange stiffness A of 1.2 pJ/m. The stiffness is for the crystal's own net moment, which is 0.46 times the sum of the model's spins. With the two so far apart, neither stiffness is given as a value. The higher magnons would be broadened by the electrons' spin flips.", "The response is on a k-mesh of 576 points, with a smearing of 0.1 eV.", "A metal's distant couplings converge slowly. In our test on 142 metals of up to 16 atoms, by the force theorem, a k-mesh 1.5 times as fine, with the couplings faded out by 36 Å, changed the mean-field temperature by a median 1%. It changed those stiffnesses and magnon speeds that we would give as values by a median 3%, and one in ten by over 14%, and it reversed the order's stability against small turns in 9 of the metals."]}, "run_times": {"this_property": ["r²SCAN single point (12 atoms, 120 k-points, spin-polarised, light settings): 17 s on 4 vCPUs (AMD EPYC).", "r²SCAN single point with exchange couplings (12 atoms, 576 k-points, spin-polarised): 13 min on 16 vCPUs (Intel Xeon).", "UppASD, classical Heisenberg Monte Carlo temperature scan with the model's ground state and spin waves (1 spin and 171 couplings per cell, supercells of some thousands of spins): 3.7 min on 2 vCPUs (AMD EPYC).", "Together these used 3.6 vCPU-hours."]}}